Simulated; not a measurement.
{"formula": "Tl3Mg2CoF9", "space_group": "P-3m1", "property": "effective masses", "method": {"name": "r²SCAN+U without spin–orbit coupling or phonons, as the bare bands' conductivity masses, averaged over each edge's carriers at 300 K", "program": "The DFT code and BoltzTraP2 26.3.1"}, "notes": ["A carrier's mass is the harmonic mean over directions.", "The distance to the next band is the least at one k-point, among the states within 0.1 eV of the edge.", "The masses are averaged over magnetic domains.", "The moments are held in their order, which a real crystal may have lost at 300 K. Another order, even of nearly the same energy, can halve or double a heavy mass.", "Values are capped at 50 mₑ. A heavier mass is only rough, and the interpolation's noise can make it far too light.", "These masses can depend strongly on the U, and with the same U two codes differed by a quarter in one of our tests. Real carriers in such a crystal may hop as small polarons, which are left out.", "The remaining notes are on the crystal's structure and ground state.", "In our tests on five chlorides and bromides, the gap in r²SCAN with a U was up to 1.5 eV too narrow. We have tested no fluoride, whose gap may be several eV too narrow.", "r²SCAN+U can choose the wrong magnetic order, or give one to a crystal that really has none."], "caution": "Some of these results are doubtful; see the notes after them.", "structure": {"cell": {"a": 5.798, "c": 7.095}, "sites": [["Tl", "1a", 0, 0, 0], ["Tl", "2d", "1/3", "2/3", 0.3366], ["Mg", "2d", "1/3", "2/3", 0.8375], ["Co", "1b", 0, 0, 0.5], ["F", "3e", 0.5, 0, 0], ["F", "6i", 0.1693, 0.8307, 0.6694]], "relaxed_in": "r²SCAN+U (U = 2.3 eV on Co)", "starting_structure": "a calculated one from the Alexandria database"}, "values": {"electron_mass_mₑ": "over 50", "electron_masses_by_direction_mₑ": {"in the ab plane": "over 50", "along c": "over 50"}, "electron_density_of_states_mass_mₑ": 26, "effective_density_of_conduction_states_at_300_K_per_cm3": 3.2e+21, "distance_to_the_next_conduction_band_of_its_spin_eV": 0.52, "hole_mass_mₑ": 7.7, "hole_masses_by_direction_mₑ": {"in the ab plane": 6.1, "along c": 16}, "hole_density_of_states_mass_mₑ": 11, "effective_density_of_valence_states_at_300_K_per_cm3": 9.1e+20, "distance_to_the_next_valence_band_of_its_spin_eV": 0.0}, "ground_state": {"method": "r²SCAN+U", "program": "dft", "energy_above_hull_meV_per_atom": 1, "magnetic_order": "antiferromagnetic", "kind_of_order_is_decided_in_this_method": false}, "notes_on_the_results": {"notes": ["Electrons: 300 mₑ in the ab plane and 5400 along c, with a harmonic mean of 440. Their density-of-states mass, with all bands and valleys, is 25.5 mₑ. At the edge's own wavevector, the next band of its spin lies 1.10 eV higher. Among the states within 0.1 eV of the edge, that vertical distance falls to about 0.52 eV.", "The magnetic cell is twice as large as the crystal's primitive cell. That folds the bands, so the next band can be the same one, brought from another wavevector.", "The remaining notes are on the crystal's structure and ground state.", "The magnetic order is undecided, since the lowest states are too close to rank with confidence.", "The gap depends on the order: in r²SCAN+U and on the same k-points, another state, with a net moment of 3.0 μB per formula unit, has a gap that is 0.06 eV narrower."], "on_the_method": {"known_error": "We have no test on magnets or on bands as narrow as its electrons' and holes', whose masses depend strongly on the functional and the U, and whose real carriers often hop as small polarons."}}, "run_times": {"this_property": ["r²SCAN+U single point with band energies, 6 runs (30 atoms, 144 k-points, spin-polarised): from 40 s (bands at 40 k-points) to 2.7 min (bands at 281 k-points) on 16 vCPUs, summing to 11 min.", "BoltzTraP2, band interpolation and Boltzmann transport (30 atoms, 16 bands, 545 irreducible k-points): 9 s on 4 vCPUs (AMD EPYC).", "Together these used 2.9 vCPU-hours."]}}